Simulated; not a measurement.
{"formula": "CuZn2AlS4", "space_group": "I-42m", "property": "shifts of the vibrations at Γ with pressure", "method": {"name": "harmonic modes at Γ, from force constants by perturbation theory in r²SCAN, in cells with 2% less and more volume, with the shape and atoms relaxed", "program": "The DFT code, with our own scripts for the modes and their slopes", "known_error": "In our tests on 14 insulators without moments, half of 62 measured slopes, all under 10 cm⁻¹ per GPa, were met within 0.4, and nine in ten within 1.1."}, "notes": ["A Grüneisen parameter is −d ln ν/d ln V, and a slope is that times the frequency over the bulk modulus, both at zero pressure and 0 K.", "In our tests, two codes' Grüneisen parameters differed by up to 0.15 for lines above 170 cm⁻¹, and mostly by up to 0.4 for those from 90 to 150, and none under 90 was compared. For a line near 90 cm⁻¹ that pressure softens fast, they were −5.9 and −4.4.", "Polar modes are taken at their transverse frequencies.", "The remaining notes are on the crystal's structure and ground state.", "r²SCAN puts Cu's and Ag's filled d levels too high, so such a compound's gap is typically 0.6 to 1.1 eV too narrow, and can close."], "structure": {"cell": {"a": 5.343, "c": 10.63}, "sites": [["Cu", "2a", 0, 0, 0], ["Zn", "4d", 0, 0.5, 0.25], ["Al", "2b", 0, 0, 0.5], ["S", "8i", 0.2463, 0.2463, 0.3786]], "relaxed_in": "r²SCAN", "starting_structure": "a calculated one, made by putting other elements into a structure from the Materials Project or the Crystallography Open Database and relaxing it with the learned potential PET-OMat"}, "values": {"highest_mode_slope_cm-1_per_GPa": 7.1, "highest_mode_gruneisen_parameter": 1.35, "least_gruneisen_parameter_of_modes_from_50_cm-1": -0.1, "modes": [{"frequency_cm-1": 87, "symmetry": "E", "allowed_in": "Raman and infrared", "gruneisen_parameter": -0.1, "slope_cm-1_per_GPa": -0.1, "kinetic_energy_and_motion": "Cu 51%, Zn 33%"}, {"frequency_cm-1": 103, "symmetry": "B1", "allowed_in": "Raman", "gruneisen_parameter": 0.3, "slope_cm-1_per_GPa": 0.3, "kinetic_energy_and_motion": "Zn 88%"}, {"frequency_cm-1": 111, "symmetry": "B2", "allowed_in": "Raman and infrared", "gruneisen_parameter": 1.5, "slope_cm-1_per_GPa": 2.0, "kinetic_energy_and_motion": "Cu 72%"}, {"frequency_cm-1": 136, "symmetry": "E", "allowed_in": "Raman and infrared", "gruneisen_parameter": 0.1, "slope_cm-1_per_GPa": 0.2, "kinetic_energy_and_motion": "Zn 69%, S 19%"}, {"frequency_cm-1": 189, "symmetry": "E", "allowed_in": "Raman and infrared", "gruneisen_parameter": 1.94, "slope_cm-1_per_GPa": 4.4, "kinetic_energy_and_motion": "S 31%, Zn 28%, Cu 27%; stretches Cu–S"}, {"frequency_cm-1": 243, "symmetry": "B2", "allowed_in": "Raman and infrared", "gruneisen_parameter": 0.96, "slope_cm-1_per_GPa": 2.8, "kinetic_energy_and_motion": "Zn 45%, S 32%, Al 21%"}, {"frequency_cm-1": 271, "symmetry": "B2", "allowed_in": "Raman and infrared", "gruneisen_parameter": 1.81, "slope_cm-1_per_GPa": 5.9, "kinetic_energy_and_motion": "S 77%; stretches Cu–S"}, {"frequency_cm-1": 294, "symmetry": "E", "allowed_in": "Raman and infrared", "gruneisen_parameter": 1.75, "slope_cm-1_per_GPa": 6.2, "kinetic_energy_and_motion": "S 79%"}, {"frequency_cm-1": 299, "symmetry": "A1", "allowed_in": "Raman", "gruneisen_parameter": 1.59, "slope_cm-1_per_GPa": 5.7, "kinetic_energy_and_motion": "S 100%; stretches Cu–S"}, {"frequency_cm-1": 300, "symmetry": "E", "allowed_in": "Raman and infrared", "gruneisen_parameter": 1.6, "slope_cm-1_per_GPa": 5.8, "kinetic_energy_and_motion": "S 79%, Zn 19%"}, {"frequency_cm-1": 303, "symmetry": "A2", "allowed_in": "neither Raman nor infrared", "gruneisen_parameter": 1.35, "slope_cm-1_per_GPa": 4.9, "kinetic_energy_and_motion": "S 100%"}, {"frequency_cm-1": 342, "symmetry": "B1", "allowed_in": "Raman", "gruneisen_parameter": 1.55, "slope_cm-1_per_GPa": 6.4, "kinetic_energy_and_motion": "S 88%"}, {"frequency_cm-1": 355, "symmetry": "A1", "allowed_in": "Raman", "gruneisen_parameter": 1.1, "slope_cm-1_per_GPa": 4.7, "kinetic_energy_and_motion": "S 100%"}, {"frequency_cm-1": 432, "symmetry": "E", "allowed_in": "Raman and infrared", "gruneisen_parameter": 1.35, "slope_cm-1_per_GPa": 7.0, "kinetic_energy_and_motion": "Al 59%, S 41%; stretches Al–S"}, {"frequency_cm-1": 435, "symmetry": "B2", "allowed_in": "Raman and infrared", "gruneisen_parameter": 1.35, "slope_cm-1_per_GPa": 7.1, "kinetic_energy_and_motion": "Al 56%, S 44%; stretches Al–S"}], "bulk_modulus_GPa": 83, "percent_change_of_axes_for_1_percent_of_volume": {"a": 0.35, "c": 0.3}}, "ground_state": {"method": "r²SCAN", "program": "dft", "energy_above_hull_meV_per_atom": 1, "magnetic_order": "none"}, "notes_on_the_results": {"notes": ["A separate calculation of its harmonic spectrum, by frozen waves, found no imaginary mode at its own wavevectors."]}, "run_times": {"this_property": ["r²SCAN relaxation in a fixed cell, 5 runs (8 atoms, 245 k-points): from 15 s (2 steps) to 25 s (3 steps) on 4 vCPUs (AMD EPYC), summing to 94 s.", "r²SCAN DFPT Γ-point phonons with their ground state, 3 runs (8 atoms, 5×5×5 k-mesh): 18 to 23 s each on 16 vCPUs (AMD EPYC), summing to 62 s.", "Together these used 23 vCPU-minutes."]}}